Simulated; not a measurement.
{"material": "amorphous Si₅₂B₄₈ oxynitride with 6% N", "family": "silicate glasses and oxynitrides", "design": {"base": "Si", "second": "B", "second_percent": 48, "third": null, "third_percent": 0, "fourth": null, "fourth_percent": 0, "nitrogen": 6}, "nominal_atomic_percent": {"B": 17.72, "N": 3.78, "O": 59.3, "Si": 19.2}, "method": "One cell of this glass, which learned potentials quenched from the melt and DFT then relaxed. One cell's values scatter about the glass's. Springs kept the hot anions from pairing. So fast a quench leaves more disorder than a real glass has, and the composition may really crystallise or unmix. VASP then calculated the cells in r²SCAN+rVV10 at one k-point, without spin. A cell counts as relaxed if no force is over 0.15 eV/Å. A learned potential proposes how the ions follow a strain or a field, and directions in which it slides are pinned. That can leave one cell's modulus a fifth too high. The moduli are Voigt's averages, an upper bound. Neighbours are counted within 1.32 times the cation's usual distance to its three nearest anions, and their means are over the cations. The mean bond length averages each kind of bond's median. The formation energy is from the elements' crystals and molecules, whose runs had their own cutoff and k-meshes, with no correction. The electrons' responses are plain r²SCAN's. The spectrum is of independent electrons on a finer mesh, with the empty bands raised by HSE06's shift. Tauc's line is fitted where α is 30,000 to 200,000 per cm, and no gap is given where it ends well below the cells' lowest transitions. The index is at 633 nm, from ε∞ in a finite field, with that spectrum's dispersion.", "check_against_measurements": {"summary": "Against measurements on dense films and bulk glasses of oxides and oxynitrides, this method's mean error, and its root-mean-square error in a change, were: density 1% low and 5% (45 cases); Young's modulus 18% low and 21% (29 cases); index 1% high and 3% (34 cases); dielectric constant κ 3% low and 37% (76 cases); Tauc gap 13% low and 23% (31 cases, and 1 with no value). Over amorphous materials of all sorts, they were 1% high and 2% for 50 bond lengths, and 1% high and 13% for 53 coordination numbers. No formation energy or thermal conductivity was compared.", "properties": {"density": {"bar": "met", "least_change_taken_as_resolved": "12%"}, "Young's modulus": {"bar": "missed, with an error in a change of 21% (23% among films), against a bar of 11% and 64% for predicting no change", "least_change_taken_as_resolved": "26%"}, "refractive index": {"bar": "missed, with an error in a change of 4.1% among films, against a bar of 3.5% and 19% for predicting no change", "least_change_taken_as_resolved": "7%"}, "dielectric constant κ": {"bar": "missed, with an error in a change of 37% (45% among films), against a bar of 15% and 90% for predicting no change", "least_change_taken_as_resolved": "57%"}, "Tauc gap": {"bar": "missed, with an error in a change of 23%, against a bar of 9% and 39% for predicting no change", "least_change_taken_as_resolved": "26%"}, "mean bond length": {"bar": "missed, with an error in a change of 2.7% among films, against a bar of 2% and 22% for predicting no change", "least_change_taken_as_resolved": "4%"}, "mean coordination number": {"bar": "missed, with an error in a change of 13% (15% among films), against a bar of 10% and 69% for predicting no change", "least_change_taken_as_resolved": "17%"}}}, "caution": "Some of these results are doubtful; see the notes after them.", "atoms_in_the_cell": {"B": 18, "N": 4, "O": 59, "Si": 19}, "density_g_per_cm3": 1.992, "youngs_modulus_gpa": 34.734, "mean_coordination": 3.459, "mean_bond_length_angstrom": 1.526, "formation_energy_ev_per_atom": -2.611, "bulk_modulus_gpa": 21.298, "shear_modulus_gpa": 14.14, "failures": [], "structure_from_the_learned_potential": {"cubic_cell_side_angstrom": 11.27, "positions_angstrom": {"B": [[3.489, 1.822, 9.121], [10.527, 0.562, 9.998], [1.121, 6.104, 4.441], [6.747, 6.328, 3.181], [10.838, 1.979, 4.476], [0.302, 4.988, 10.564], [8.681, 6.571, 7.613], [5.101, 5.94, 1.51], [11.145, 8.087, 4.435], [3.877, 2.668, 4.392], [4.923, 1.768, 2.173], [2.298, 3.994, 9.597], [4.934, 8.589, 7.273], [8.2, 7.212, 9.951], [7.959, 4.209, 2.769], [7.348, 11.113, 3.569], [1.097, 4.703, 6.45], [1.623, 3.049, 3.539]], "N": [[11.09, 9.291, 4.075], [6.517, 7.269, 4.197], [5.956, 8.3, 6.314], [7.162, 2.907, 5.974]], "O": [[7.854, 2.007, 8.679], [2.268, 5.876, 0.76], [6.692, 9.986, 3.983], [8.131, 2.979, 3.297], [10.627, 4.873, 0.278], [4.094, 11.229, 5.737], [9.646, 10.86, 9.558], [10.728, 8.501, 9.203], [4.185, 5.513, 2.469], [6.098, 2.155, 1.563], [4.369, 3.363, 5.449], [10.247, 9.45, 0.383], [4.821, 5.878, 0.18], [8.123, 6.519, 6.378], [6.154, 0.689, 7.268], [10.241, 1.867, 9.752], [1.556, 5.108, 5.287], [3.893, 7.718, 7.55], [10.039, 6.501, 7.685], [2.227, 9.431, 8.888], [1.568, 9.299, 0.26], [0.351, 0.233, 10.754], [3.305, 7.689, 10.42], [8.521, 6.444, 11.019], [4.815, 9.831, 7.846], [8.596, 3.943, 10.209], [8.25, 1.595, 0.087], [0.352, 6.139, 9.821], [5.748, 5.445, 6.156], [7.387, 5.17, 3.56], [1.242, 7.356, 7.63], [3.83, 10.266, 10.846], [3.632, 0.928, 8.101], [5.607, 3.272, 7.782], [2.33, 9.298, 6.204], [9.742, 2.376, 5.192], [4.111, 0.851, 1.554], [8.377, 4.485, 1.516], [0.701, 4.293, 7.523], [0.022, 6.84, 4.82], [7.883, 6.682, 8.723], [0.457, 10.967, 2.043], [11.159, 0.668, 4.428], [2.164, 10.666, 3.976], [3.09, 5.127, 9.603], [6.112, 0.1, 11.266], [4.078, 1.6, 10.339], [2.708, 2.895, 8.92], [4.726, 2.288, 3.41], [6.292, 6.445, 1.891], [7.779, 0.713, 4.518], [0.286, 2.926, 3.775], [1.151, 3.955, 10.338], [8.263, 8.583, 10.067], [7.565, 0.065, 2.225], [2.523, 2.433, 4.346], [1.764, 6.343, 3.29], [2.053, 3.869, 2.519], [4.252, 9.066, 4.308]], "Si": [[6.613, 6.774, 5.85], [8.176, 2.274, 4.76], [5.705, 3.845, 6.232], [6.789, 2.151, 7.508], [4.512, 0.367, 0.02], [2.429, 8.461, 7.595], [7.072, 0.974, 0.976], [5.833, 8.784, 4.618], [11.232, 7.091, 8.596], [3.346, 6.143, 10.823], [2.726, 9.19, 10.415], [8.715, 2.352, 9.989], [4.679, 0.06, 7.257], [9.018, 4.949, 0.133], [0.569, 10.708, 3.639], [2.573, 5.365, 2.258], [3.188, 10.065, 5.043], [0.349, 10.301, 0.595], [9.689, 9.334, 10.128]]}}, "structure_relaxed_by_dft": {"cubic_cell_side_angstrom": 11.295, "positions_angstrom": {"B": [[3.508, 1.76, 9.169], [10.502, 0.547, 9.957], [1.217, 6.268, 4.529], [6.756, 6.371, 3.177], [10.886, 2.045, 4.511], [0.24, 4.988, 10.627], [8.757, 6.552, 7.581], [5.104, 6.02, 1.511], [11.161, 8.229, 4.498], [3.918, 2.659, 4.376], [4.936, 1.671, 2.167], [2.246, 3.94, 9.704], [4.964, 8.615, 7.271], [8.206, 7.183, 9.932], [7.932, 4.212, 2.783], [7.397, 11.15, 3.612], [1.286, 4.821, 6.536], [1.643, 3.147, 3.634]], "N": [[10.923, 9.402, 4.081], [6.575, 7.32, 4.197], [5.997, 8.325, 6.323], [7.2, 2.937, 6.013]], "O": [[7.742, 1.975, 8.738], [2.248, 5.911, 0.799], [6.681, 10.05, 3.996], [8.145, 2.998, 3.339], [10.566, 4.895, 0.298], [4.001, 11.25, 5.716], [9.645, 10.846, 9.514], [10.76, 8.491, 9.178], [4.194, 5.623, 2.49], [6.119, 2.071, 1.57], [4.452, 3.433, 5.357], [10.26, 9.454, 0.322], [4.802, 5.938, 0.186], [8.202, 6.547, 6.34], [6.088, 0.728, 7.206], [10.191, 1.847, 9.684], [1.679, 5.277, 5.368], [3.936, 7.731, 7.566], [10.116, 6.457, 7.671], [2.249, 9.46, 8.865], [1.566, 9.364, 0.206], [0.287, 0.249, 10.748], [3.22, 7.663, 10.387], [8.439, 6.41, 11.021], [4.803, 9.873, 7.797], [8.567, 3.912, 10.233], [8.276, 1.552, 0.083], [0.314, 6.13, 9.868], [5.811, 5.49, 6.168], [7.351, 5.184, 3.56], [1.3, 7.318, 7.695], [3.894, 10.199, 10.834], [3.588, 0.935, 8.082], [5.569, 3.303, 7.756], [2.324, 9.232, 6.18], [9.771, 2.376, 5.234], [4.133, 0.764, 1.518], [8.307, 4.461, 1.508], [0.947, 4.34, 7.598], [0.145, 7.026, 4.943], [7.953, 6.65, 8.689], [0.417, 10.963, 2.011], [11.244, 0.753, 4.355], [2.106, 10.576, 3.948], [3.06, 5.062, 9.699], [6.187, 11.273, 0.059], [4.236, 1.486, 10.303], [2.662, 2.797, 9.12], [4.731, 2.153, 3.417], [6.301, 6.513, 1.889], [7.808, 0.727, 4.567], [0.313, 3.062, 3.918], [1.08, 3.943, 10.427], [8.289, 8.555, 10.043], [7.674, 0.069, 2.274], [2.555, 2.466, 4.373], [1.805, 6.481, 3.342], [2.072, 3.984, 2.628], [4.273, 9.074, 4.32]], "Si": [[6.678, 6.815, 5.847], [8.209, 2.288, 4.799], [5.745, 3.891, 6.216], [6.744, 2.167, 7.514], [4.591, 0.264, 0.001], [2.458, 8.449, 7.603], [7.131, 0.912, 1.004], [5.863, 8.821, 4.63], [11.278, 7.065, 8.614], [3.311, 6.14, 10.863], [2.724, 9.193, 10.398], [8.677, 2.324, 9.998], [4.624, 0.074, 7.218], [8.959, 4.931, 0.134], [0.514, 10.736, 3.614], [2.581, 5.469, 2.313], [3.155, 10.04, 5.021], [0.321, 10.331, 0.551], [9.706, 9.321, 10.09]]}}, "notes_on_the_results": {"known_limit": "Over the 6 cells of amorphous Si₅₂B₄₈ oxynitride with 6% N, 7 of the 107 B atoms have only two neighbours. The learned potential's fast quench often leaves such atoms, so boron's coordination here, and the properties that depend on it, needn't be a real glass's."}, "run_times": ["melt and quench on the learned potential PET-MAD-S 1.6 (with VASP's single points, to correct its pressure), 6 runs (98 to 103 atoms): 4,568 to 5,568 s each on 4 vCPUs (AMD EPYC).", "r²SCAN+rVV10 relaxation in VASP, 6 runs (98 to 103 atoms): 190 to 791 s each on 16 vCPUs (AMD EPYC, Intel Xeon).", "r²SCAN response to a field in VASP, 4 runs (100 to 103 atoms): 730 to 1,499 s each on 16 vCPUs (AMD EPYC, Intel Xeon).", "r²SCAN+rVV10 force constants in VASP, 4 runs (100 to 103 atoms): 263 to 546 s each on 16 vCPUs (AMD EPYC, Intel Xeon).", "r²SCAN+rVV10 elastic constants in VASP, 6 runs (98 to 103 atoms): 450 to 1,383 s each on 16 vCPUs (AMD EPYC, Intel Xeon).", "HSE06 levels in VASP, 4 runs (100 to 103 atoms): 90 to 165 s each on 16 vCPUs (Intel Xeon).", "r²SCAN optical spectrum in VASP, 4 runs (100 to 103 atoms): 399 to 510 s each on 16 vCPUs (AMD EPYC, Intel Xeon).", "r²SCAN response to a field in VASP (again, by damped steps, as the Born charges had missed their sum rule), 3 runs (100 to 103 atoms): 1,089 to 1,870 s each on 16 vCPUs (AMD EPYC, Intel Xeon)."]}